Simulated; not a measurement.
{"formula": "BaCaB2O5", "space_group": "P2_1/c", "property": "effective masses", "method": {"name": "r²SCAN without spin–orbit coupling or phonons, as the bare bands' conductivity masses, averaged over each edge's carriers at 300 K", "program": "The DFT code and BoltzTraP2 26.3.1", "known_error": "We have no test on bands as narrow as its holes', whose masses depend strongly on the functional, and whose real carriers often hop as small polarons, while in our tests the electrons' masses of 12 semiconductors were 8% off HSE06's."}, "notes": ["A carrier's mass is the harmonic mean over directions.", "The distance to the next band is the least at one k-point, among the states within 0.1 eV of the edge.", "The remaining notes are on the crystal's structure and ground state.", "The gap in r²SCAN is typically 20 to 30% too narrow, by our tests."], "values": {"electron_mass_mₑ": 0.52, "electron_masses_by_direction_mₑ": {"at 3° from a": 0.45, "along b": 0.53, "at 3° from the normal to the ab plane": 0.59}, "electron_density_of_states_mass_mₑ": 0.52, "effective_density_of_conduction_states_at_300_K_per_cm3": 9.3e+18, "conduction_bottom_at": "Γ", "distance_to_the_next_conduction_band_eV": 0.15, "hole_mass_mₑ": 7.4, "hole_masses_by_direction_mₑ": {"at 7° from the normal to the ab plane": 3.2, "at 7° from a": 19, "along b": 25}, "hole_density_of_states_mass_mₑ": 9.2, "effective_density_of_valence_states_at_300_K_per_cm3": 7e+20, "valence_top_at": "Γ", "distance_to_the_next_valence_band_eV": 0.0}, "structure": {"cell": {"a": 6.564, "b": 20.587, "c": 8.223, "beta": 117.02}, "sites": [["Ba", "4e", 0.0077, 0.2212, 0.2684], ["Ba", "4e", 0.4778, 0.0313, 0.2383], ["Ca", "4e", 0.011, 0.5853, 0.7682], ["Ca", "4e", 0.4954, 0.1635, 0.7484], ["B", "4e", 0.1346, 0.5585, 0.4253], ["B", "4e", 0.1453, 0.0652, 0.4075], ["B", "4e", 0.3472, 0.6911, 0.0847], ["B", "4e", 0.3715, 0.1877, 0.0827], ["O", "4e", 0.0481, 0.0908, 0.2228], ["O", "4e", 0.1614, 0.1072, 0.5393], ["O", "4e", 0.2171, 0.5851, 0.5943], ["O", "4e", 0.2191, 0.5031, 0.389], ["O", "4e", 0.2291, 0.0042, 0.4314], ["O", "4e", 0.273, 0.7471, 0.5762], ["O", "4e", 0.2813, 0.2438, 0.1077], ["O", "4e", 0.2913, 0.1548, 0.9225], ["O", "4e", 0.3225, 0.6546, 0.9403], ["O", "4e", 0.4412, 0.6599, 0.2614]], "relaxed_in": "r²SCAN", "starting_structure": "a calculated one from the Materials Project"}, "ground_state": {"method": "r²SCAN", "program": "dft", "energy_above_hull_meV_per_atom": 2, "magnetic_order": "none"}, "run_times": {"this_property": ["r²SCAN single point with band energies, 6 runs (72 atoms, 10 k-points): from 40 s (bands at 28 k-points) to 4.0 min (bands at 320 k-points) on 16 vCPUs (AMD EPYC), summing to 17 min.", "BoltzTraP2, band interpolation and Boltzmann transport (72 atoms, 18 bands, 551 irreducible k-points): 12 s on 4 vCPUs (AMD EPYC).", "Together these used 4.6 vCPU-hours."]}}